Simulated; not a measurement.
{"formula": "Sr2LaInTe4", "space_group": "P2/m", "property": "relaxed structure and formation energy", "method": {"name": "r²SCAN+rVV10", "program": "dft"}, "notes": ["A learned potential took the relaxation's first steps, and DFT finished it. No distortion of lower symmetry was looked for, except any that an order of spins or orbitals brings, so the crystal may be unstable against one.", "The values with spin–orbit coupling rest on a further run, with no atom moved. All the others leave it out.", "The hull is built from a list of measured and predicted phases of these elements, in the same method. Most of those were relaxed by a learned potential and then loosely by DFT, which in a few left the potential's cell as it was.", "A label such as Sr1 counts that element's sites, in the structure's order.", "The formation energy is relative to fcc Sr (ferromagnetic in r²SCAN+rVV10, unlike the real metal; the moments lower that metal by about 8 meV per Sr atom), double hcp La, fcc In and trigonal Te.", "Our list of phases has no other structure of this formula, so none was compared."], "caution": "Some of these results are doubtful; see the notes after them.", "values": {"formation_energy_eV_per_atom": -1.59, "energy_above_hull_meV_per_atom": 94, "cohesive_energy_eV_per_atom": 4.19, "band_gap_eV": 0.15, "gap_is_direct": false, "least_direct_gap_eV": 0.71, "density_g_per_cm3": 5.34, "volume_Å3_per_atom": 36.48, "magnetic_order": "none", "formation_energy_with_spin_orbit_eV_per_atom": -1.582, "band_gap_with_spin_orbit_eV": 0.13, "least_direct_gap_with_spin_orbit_eV": 0.69, "dimensions_of_bonding": 3, "is_polar": false, "nearest_neighbours_Å": {"La–Te": 3.21, "In–Te": 3.3, "Sr–Te": 3.3}, "neighbours": {"Sr1": "6 Te at 3.30 Å [SrTe₆ octahedron]", "Sr2": "6 Te (4 at 3.38 and 2 at 3.39 Å) [SrTe₆ octahedron]", "La": "6 Te (2 at 3.21 and 4 at 3.27 Å) [LaTe₆ octahedron]", "In": "6 Te (2 at 3.30 and 4 at 3.35 Å) [InTe₆ octahedron, angles 86 to 94°]", "Te1": "2 La at 3.27 Å, 3 Sr (1 at 3.30 and 2 at 3.38 Å) and 1 In at 3.30 Å", "Te2": "1 La at 3.21 Å, 3 Sr (2 at 3.30 and 1 at 3.39 Å) and 2 In at 3.35 Å"}, "lowest_mixture_of_other_formulas": [{"formula": "SrTe", "space_group": "Fm-3m", "share_of_atoms": 0.5, "formation_energy_eV_per_atom": -2.04, "structure_is_from": "the Materials Project"}, {"formula": "LaInTe2", "space_group": "Amm2", "share_of_atoms": 0.5, "formation_energy_eV_per_atom": -1.328, "structure_is_from": "Alexandria"}], "energy_above_that_mixture_meV_per_atom": 94}, "structure": {"cell": {"a": 7.955, "b": 4.69, "c": 8.268, "beta": 108.88}, "sites": [["Sr", "1a", 0, 0, 0], ["Sr", "1f", 0, 0.5, 0.5], ["La", "1e", 0.5, 0.5, 0], ["In", "1g", 0.5, 0, 0.5], ["Te", "2m", 0.2581, 0, 0.758], ["Te", "2n", 0.2532, 0.5, 0.24]], "relaxed_in": "r²SCAN+rVV10", "before_relaxation": {"source": "a calculated one from the Alexandria database", "space_group": "P2/m", "cell": {"a": 8.01, "b": 4.728, "c": 8.338, "beta": 108.85}, "sites": [["Sr", "1a", 0, 0, 0], ["Sr", "1f", 0, 0.5, 0.5], ["La", "1e", 0.5, 0.5, 0], ["In", "1g", 0.5, 0, 0.5], ["Te", "2m", 0.2589, 0, 0.7597], ["Te", "2n", 0.2531, 0.5, 0.238]]}}, "notes_on_the_results": {"notes": ["With a gap as narrow as this crystal's, r²SCAN+rVV10 can put the wrong valley lowest, as it does in Ge.", "Through its 6 Te, Sr1 shares edges with 6 Sr, 4 La and 2 In, and corners with 6 In. Through its 6 Te, Sr2 shares edges with 6 Sr, 2 La and 4 In, and corners with 6 La. Through its 6 Te, La shares edges with 6 Sr, 2 La and 4 In, and corners with 6 Sr. Through its 6 Te, In shares edges with 6 Sr, 4 La and 2 In, and corners with 6 Sr.", "No moments survive from a start with parallel spins.", "The band gap is indirect, from the zone-boundary point k = (0, 0, 0.5) to Γ. The least direct gap lies at a point near k = (0.29, 0, −0.48). Here k is in the reciprocal axes of the conventional cell.", "In r²SCAN+rVV10, a gap as narrow as this crystal's is often half the real one, or less."], "on_the_method": {"known_error": "On compounds with a large volume per atom in our tests, it missed measured formation enthalpies by 0.06 eV per atom and volumes by 1.7% on average. Its competing phases and elements may have used any of our builds. Put on one zero, their energies agreed within 0.13 meV per atom in nine of ten, but about one magnetic run in fifty ended in another state."}}, "run_times": {"relaxation_and_ground_state": ["The learned potential PET-MAD, first guess at the structure, which DFT may not use (8 atoms): 14 s on 4 vCPUs (Intel Xeon).", "r²SCAN+rVV10 single point, 5 runs (8 atoms): from 8 s (48 k-points, light settings) to 20 s (128 k-points) on 4 vCPUs (AMD EPYC), summing to 61 s.", "r²SCAN+rVV10 relaxation, 2 runs (8 atoms): 10 s (60 k-points, 5 steps) and 10 s (140 k-points, 2 steps) on 16 vCPUs (AMD EPYC).", "r²SCAN+rVV10 single point with band energies, 2 runs (8 atoms, 80 k-points): 8 s (bands at 36 k-points) and 14 s (bands at 137 k-points) on 16 vCPUs (AMD EPYC).", "r²SCAN+rVV10+SOC single point with band energies (8 atoms, 48 k-points, bands at 15 k-points): 12 s on 16 vCPUs (AMD EPYC).", "Together these used 19 vCPU-minutes."]}}